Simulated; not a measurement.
{"material": "amorphous Sn₅₄Zn₄₆ oxide", "family": "amorphous oxide semiconductors", "design": {"base": "Sn", "second": "Zn", "second_percent": 46, "third": null, "third_percent": 0, "fourth": null, "fourth_percent": 0}, "nominal_atomic_percent": {"O": 60.63, "Sn": 21.26, "Zn": 18.11}, "method": "One cell of this glass, which learned potentials quenched from the melt and DFT then relaxed. One cell's values scatter about the glass's. Springs kept the hot anions from pairing. So fast a quench leaves more disorder than a real glass has, and the composition may really crystallise or unmix. VASP then calculated the cells in r²SCAN+rVV10 at one k-point, without spin. A cell counts as relaxed if no force is over 0.15 eV/Å. A learned potential proposes how the ions follow a strain or a field, and directions in which it slides are pinned. That can leave one cell's modulus a fifth too high. The moduli are Voigt's averages, an upper bound. Neighbours are counted within 1.32 times the cation's usual distance to its three nearest anions, and their means are over the cations. The mean bond length averages each kind of bond's median. The formation energy is from the elements' crystals and molecules, whose runs had their own cutoff and k-meshes, with no correction. The electrons' responses are plain r²SCAN's. ε∞ is from our DFT code, by perturbation theory on a 3×3×3 mesh, with the cells as VASP had relaxed them. The ions' part of κ is VASP's, with Born charges from a finite field at one k-point. The spectrum is VASP's, of independent electrons on a 3×3×3 mesh, with the empty bands raised by HSE06's shift. Tauc's line is fitted where α is 30,000 to 200,000 per cm, and no gap is given where it ends well below the cells' lowest transitions. The index is at 633 nm, from our DFT code's ε∞, with that spectrum's dispersion.", "check_against_measurements": {"summary": "Against measurements on dense films and bulk glasses of oxides and oxynitrides, this method's mean error, and its root-mean-square error in a change, were: density 1% low and 5% (45 cases); Young's modulus 18% low and 21% (29 cases); index 1% high and 3% (34 cases); dielectric constant κ 3% low and 37% (76 cases); Tauc gap 13% low and 23% (31 cases, and 1 with no value). Over amorphous materials of all sorts, they were 1% high and 2% for 50 bond lengths, and 1% high and 13% for 53 coordination numbers. No formation energy or thermal conductivity was compared. Those cases had ε∞ from VASP's finite field at one k-point, so the index and κ with our DFT code's ε∞ haven't been compared with measurements.", "properties": {"density": {"bar": "met", "least_change_taken_as_resolved": "12%"}, "Young's modulus": {"bar": "missed, with an error in a change of 21% (23% among films), against a bar of 11% and 64% for predicting no change", "least_change_taken_as_resolved": "26%"}, "refractive index": {"bar": "missed, with an error in a change of 4.1% among films, against a bar of 3.5% and 19% for predicting no change", "least_change_taken_as_resolved": "7%"}, "dielectric constant κ": {"bar": "missed, with an error in a change of 37% (45% among films), against a bar of 15% and 90% for predicting no change", "least_change_taken_as_resolved": "57%"}, "mean bond length": {"bar": "missed, with an error in a change of 2.7% among films, against a bar of 2% and 22% for predicting no change", "least_change_taken_as_resolved": "4%"}, "mean coordination number": {"bar": "missed, with an error in a change of 13% (15% among films), against a bar of 10% and 69% for predicting no change", "least_change_taken_as_resolved": "17%"}}}, "atoms_in_the_cell": {"O": 60, "Sn": 21, "Zn": 18}, "density_g_per_cm3": 6.479, "youngs_modulus_gpa": 124.151, "mean_coordination": 5.359, "mean_bond_length_angstrom": 2.054, "formation_energy_ev_per_atom": -1.702, "static_dielectric_constant": 16.464, "refractive_index": 2.162, "bulk_modulus_gpa": 133.652, "shear_modulus_gpa": 46.147, "electronic_dielectric_constant": 4.42, "hse06_gap_between_levels_at_gamma_ev": 2.092, "failures": [], "structure_from_the_learned_potential": {"cubic_cell_side_angstrom": 10.594, "positions_angstrom": {"O": [[0.044, 7.782, 5.268], [9.863, 2.124, 1.569], [2.039, 8.659, 7.617], [1.855, 1.413, 1.859], [9.877, 7.347, 10.03], [10.492, 5.216, 4.157], [4.56, 3.115, 8.016], [1.727, 6.127, 10.02], [4.706, 1.441, 2.406], [3.185, 3.867, 2.465], [8.395, 3.909, 3.321], [2.488, 3.498, 10.276], [8.694, 9.491, 0.402], [3.958, 2.704, 5.191], [3.407, 9.035, 1.978], [1.195, 2.693, 4.297], [8.666, 4.325, 6.129], [2.961, 5.518, 5.069], [5.354, 7.973, 3.991], [5.913, 3.459, 0.272], [9.712, 1.97, 6.869], [9.412, 7.263, 2.221], [7.309, 9.761, 8.534], [8.169, 1.876, 9.273], [8.502, 4.985, 0.612], [4.514, 5.918, 0.336], [9.851, 9.764, 8.24], [6.527, 6.9, 1.53], [7.29, 1.268, 1.578], [2.555, 6.438, 2.553], [5.594, 4.897, 3.263], [2.061, 3.412, 7.251], [6.833, 7.075, 9.472], [0.517, 5.864, 7.032], [0.615, 4.573, 1.445], [2.683, 0.651, 9.809], [3.267, 5.988, 7.641], [8.448, 6.931, 7.409], [6.771, 1.601, 7.178], [5.75, 8.014, 7.016], [5.954, 9.487, 1.617], [5.693, 5.076, 6.2], [4.289, 8.615, 9.675], [1.438, 9.005, 10.483], [0.765, 0.023, 5.306], [7.025, 4.549, 8.716], [9.339, 1.217, 4.172], [0.062, 1.021, 10.007], [2.706, 8.291, 4.982], [7.764, 6.534, 4.794], [6.086, 10.585, 4.53], [3.247, 0.2, 4.244], [0.421, 9.471, 2.781], [8.346, 9.664, 5.915], [8.24, 9.607, 3.322], [10.483, 3.835, 9.325], [4.413, 10.488, 6.797], [5.422, 0.796, 9.539], [1.901, 0.79, 7.418], [6.643, 2.56, 4.58]], "Sn": [[6.526, 6.257, 7.611], [7.712, 8.389, 1.884], [8.824, 0.956, 0.323], [6.987, 4.572, 4.642], [2.026, 6.958, 6.319], [9.89, 9.511, 4.575], [5.3, 9.626, 8.343], [3.025, 2.087, 3.468], [8.457, 0.499, 7.368], [0.806, 2.692, 0.378], [1.136, 10.245, 8.914], [2.713, 5.184, 0.902], [6.235, 2.584, 8.943], [6.576, 5.399, 0.136], [9.529, 6.186, 5.785], [8.58, 8.274, 8.962], [9.476, 5.247, 2.354], [3.763, 4.26, 6.51], [4.735, 9.739, 3.317], [2.567, 10.036, 6.035], [7.474, 1.071, 3.552]], "Zn": [[5.536, 0.678, 0.806], [5.228, 3.402, 2.117], [2.677, 7.626, 9.335], [1.927, 8.223, 3.1], [10.106, 5.525, 10.083], [9.139, 3.486, 7.968], [1.558, 4.804, 8.505], [4.33, 6.329, 3.681], [9.674, 3.139, 4.748], [0.313, 1.057, 2.998], [0.984, 2.059, 6.242], [5.378, 1.464, 5.806], [2.564, 10.387, 0.895], [4.813, 7.874, 0.825], [3.026, 2.138, 8.672], [6.759, 8.448, 5.32], [1.737, 4.775, 3.714], [10.558, 8.441, 0.993]]}}, "structure_relaxed_by_dft": {"cubic_cell_side_angstrom": 10.587, "positions_angstrom": {"O": [[0.042, 7.78, 5.269], [9.854, 2.128, 1.575], [2.038, 8.653, 7.612], [1.86, 1.408, 1.853], [9.884, 7.345, 9.992], [10.484, 5.224, 4.162], [4.56, 3.123, 8.008], [1.723, 6.112, 10.019], [4.71, 1.418, 2.418], [3.197, 3.855, 2.458], [8.384, 3.91, 3.315], [2.499, 3.482, 10.273], [8.687, 9.482, 0.394], [3.952, 2.706, 5.183], [3.408, 9.019, 1.979], [1.187, 2.693, 4.288], [8.65, 4.331, 6.13], [2.952, 5.519, 5.065], [5.346, 7.969, 3.991], [5.918, 3.458, 0.275], [9.704, 1.983, 6.851], [9.41, 7.259, 2.207], [7.301, 9.76, 8.527], [8.167, 1.878, 9.268], [8.5, 4.989, 0.612], [4.51, 5.913, 0.314], [9.85, 9.761, 8.228], [6.52, 6.876, 1.55], [7.283, 1.269, 1.577], [2.553, 6.426, 2.546], [5.584, 4.893, 3.264], [2.064, 3.421, 7.238], [6.835, 7.082, 9.479], [0.516, 5.868, 7.038], [0.615, 4.561, 1.45], [2.698, 0.635, 9.797], [3.282, 5.998, 7.638], [8.424, 6.934, 7.395], [6.77, 1.604, 7.169], [5.735, 8.021, 7.013], [5.952, 9.483, 1.616], [5.689, 5.071, 6.197], [4.292, 8.609, 9.673], [1.443, 8.988, 10.478], [0.761, 0.023, 5.291], [7.021, 4.554, 8.709], [9.32, 1.205, 4.171], [0.064, 1.015, 10.002], [2.706, 8.289, 4.98], [7.76, 6.537, 4.782], [6.08, 10.571, 4.544], [3.243, 0.201, 4.247], [0.419, 9.467, 2.772], [8.344, 9.664, 5.911], [8.222, 9.585, 3.326], [10.479, 3.823, 9.329], [4.398, 10.489, 6.797], [5.416, 0.807, 9.526], [1.891, 0.794, 7.413], [6.633, 2.564, 4.572]], "Sn": [[6.505, 6.266, 7.613], [7.703, 8.378, 1.876], [8.818, 0.956, 0.327], [6.98, 4.576, 4.64], [2.025, 6.957, 6.316], [9.88, 9.501, 4.564], [5.292, 9.632, 8.34], [3.02, 2.082, 3.464], [8.457, 0.504, 7.36], [0.813, 2.68, 0.382], [1.14, 10.231, 8.911], [2.721, 5.17, 0.901], [6.236, 2.592, 8.934], [6.577, 5.399, 0.137], [9.521, 6.186, 5.788], [8.575, 8.274, 8.948], [9.477, 5.243, 2.358], [3.764, 4.262, 6.5], [4.732, 9.735, 3.316], [2.558, 10.035, 6.032], [7.456, 1.064, 3.55]], "Zn": [[5.525, 0.681, 0.797], [5.245, 3.381, 2.125], [2.683, 7.607, 9.328], [1.925, 8.217, 3.099], [10.125, 5.524, 10.094], [9.131, 3.497, 7.969], [1.556, 4.794, 8.505], [4.326, 6.332, 3.67], [9.647, 3.124, 4.756], [0.312, 1.052, 2.999], [0.984, 2.068, 6.238], [5.368, 1.468, 5.809], [2.566, 10.367, 0.896], [4.802, 7.868, 0.832], [3.038, 2.124, 8.662], [6.758, 8.45, 5.312], [1.732, 4.764, 3.713], [10.557, 8.422, 0.985]]}}, "run_times": ["melt and quench on the learned potential PET-MAD-S 1.6, 2 runs (99 atoms): 8,709 to 11,891 s each on 4 vCPUs (AMD EPYC).", "r²SCAN response to a field in our DFT code, 4 runs (99 atoms): 26 to 34 s each on one H100."]}